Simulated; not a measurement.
{"formula": "Cu2GaBS4", "space_group": "I-4", "property": "point defect", "of": {"defect": "F on S's site"}, "method": {"name": "r²SCAN supercell at one k-point, searched from several starting structures in PBEsol, corrected for its size, and set against HSE06's band edges", "program": "VASP 6.6.1, with our DFT code for the band edges and the permittivity, and pydefect 0.10.1 for the correction", "known_error": "Twenty donors' levels were 0.15 eV from measured ones on average, but the seven deeper than 0.1 eV were 0.4 off and the worst 1.4; formation energies were 0.5 eV off for Schottky and Frenkel pairs, nearly all in halides, and a like calculation of neutral oxygen vacancies was 0.8 eV off."}, "notes": ["Charges from +1 to −1 were calculated, in a supercell of 48 atoms whose images lie 9.5 Å apart. There, at one mean-value k-point, away from Γ, VASP relaxed twelve defect structures with PBEsol, and then, with r²SCAN, the best at each charge that the defect held. A relaxation stops, often at its first step in the second functional, once it is predicted to gain under 4 meV more in the first or 8 meV in the second, and that gain is counted. One that runs out of steps may have up to 50 meV left. The size correction (after Kumagai and Oba) uses a static permittivity of 9.4 to 9.7 by axis.", "F₂ is taken as no richer than at 1000 K and 1 bar, and all else is at 0 K.", "The remaining notes are on the crystal's structure and ground state.", "r²SCAN puts Cu's and Ag's filled d levels too high, so such a compound's gap is typically 0.6 to 1.1 eV too narrow, and can close."], "caution": "Some of these results are doubtful; see the notes after them.", "values": {"host_band_gap_eV": 3.08, "stable_charges": [1, -1], "further_charges_may_be_stable": true, "transition_levels": [{"charges": "+1/-1", "above_valence_band_eV": 1.3, "below_conduction_band_eV": 1.78}], "formation_energy_with_fermi_level_at_valence_band_top_eV": {"+1": 0.93, "0": 2.25, "-1": 3.54}, "formation_energy_with_fermi_level_in_mid_gap_eV": 2.0, "growth_for_these_energies": {"favours_the_defect": "most", "chemical_potentials_from_elements_at_0_K_eV": {"F": -3.9, "S": -0.74}, "in_equilibrium_with": ["the phases into which the crystal would decompose, in its place", "elemental Cu", "solid CuBS₂ from the Materials Project", "solid BF₃ from the Materials Project", "solid CuB₄S₂ from our own calculations"]}, "capture_of_a_carrier": {"charge_before": 1, "captures": "electron", "zero_phonon_line_eV": 1.77, "relaxation_energy_eV": 1.0, "mean_phonon_energy_meV": 28, "huang_rhys_factor": 35.7, "classical_barrier_to_nonradiative_capture_eV": 0.14, "emission_peak_if_radiative_eV": 0.76, "emission_width_at_300_K_eV": 0.56}}, "structure": {"cell": {"a": 5.138, "c": 9.851}, "sites": [["Cu", "2a", 0, 0, 0], ["Cu", "2c", 0, 0.5, 0.25], ["Ga", "2b", 0, 0, 0.5], ["B", "2d", 0, 0.5, 0.75], ["S", "8g", 0.2185, 0.2778, 0.8627]], "relaxed_in": "r²SCAN", "starting_structure": "a calculated one from the Open Quantum Materials Database"}, "ground_state": {"method": "r²SCAN", "program": "our DFT code", "energy_above_hull_meV_per_atom": 9, "magnetic_order": "none"}, "notes_on_the_results": {"notes": ["Aligned by the mean electrostatic potential, HSE06's valence-band top lies 0.71 eV below r²SCAN's, and its conduction-band bottom 0.16 eV above r²SCAN's, whose gap is 2.20 eV with the supercell's settings. Unless it is said below, a deep level stays put while those edges move, so its depth changes by that edge's shift.", "The level (+1/−1) takes more than one electron at once, but there the charge 0 lies 0.01 eV higher, so near that a negative U isn't shown.", "At a charge of +1, it has 1 B at 1.41 Å, where S had 1 B at 1.95 Å, 2 Cu at 2.26 to 2.32 Å and 1 Ga at 2.29 Å (of which 2 Cu are now 3.14 Å away and 1 Ga is now 2.82 Å away), and lies 0.6 Å off the site. At a charge of −1, it has 1 B at 1.40 Å and 1 Ga at 2.42 Å, where S had 1 B at 1.95 Å, 2 Cu at 2.26 to 2.32 Å and 1 Ga at 2.29 Å (of which 2 Cu are now 2.76 to 3.05 Å away), and lies 0.8 Å off the site, and one Ga atom has moved 1.2 Å off its site.", "These energies put the crystal 9 meV per atom above its competing phases of other formulas, which is within the functional's error, so it is taken as level with them, which narrows the chemical potentials' range or fixes them.", "At a charge of +1 the defect can capture an electron from the conduction-band bottom, which frees 1.77 eV. The atoms then move, by 5.7 amu^½ Å in mass-weighted distance, and give 1.00 eV to phonons, so the emission peaks at 0.76 eV. Of that relaxation, 0.05 eV is the correction for the cell's size, mostly for the ions' polarisation beyond it. The motion and its forces are only those within the cell. By the forces that set off that motion, the phonons' mean energy is 28 meV, and so the Huang–Rhys factor is 36. That makes the band 0.40 eV wide at half its height in the cold, and 0.56 eV at 300 K. The two states' parabolas cross 0.14 eV up, which is the classical barrier to capture without light. Any error in HSE06's gap passes into these energies. This capture is at the level (+1/0), 1.31 eV above the valence-band top and 1.77 eV below the conduction-band bottom. That isn't among the levels above, since the state at a charge of 0 misses being stable by 0.01 eV where it comes nearest. In that state, with one unpaired electron and 43% of the atoms' spin on one Ga, it has 1 B at 1.40 Å, where S had 1 B at 1.95 Å, 2 Cu at 2.26 to 2.32 Å and 1 Ga at 2.29 Å (of which 2 Cu are now 3.01 Å away and 1 Ga is now 2.57 Å away), and lies 0.7 Å off the site. Stiff modes rule the phonons' mean energy, so the Huang–Rhys factor is a lower bound. In our tests in GaN, this method's emission peaks were 0.15 to 0.9 eV too low.", "Only the nearest neighbours are listed, so longer bonds may be left out. HSE06 often makes so wide a gap too narrow, by a few tenths of an eV or, in the widest, by over 2 eV, so levels may lie further from one edge or both than is given, and one just inside the true gap may be missed. The edges' error also passes into the formation energies of charged states, and of those with a shallow or localised carrier."]}, "run_times": {"this_property": ["Our DFT code, r²SCAN single point (8 atoms, 75 k-points): 9 s on 4 vCPUs (AMD EPYC).", "Our DFT code, HSE06 single point with band energies (8 atoms, 75 k-points, bands at 5 k-points): 46 s on 16 vCPUs (AMD EPYC).", "Our DFT code, r²SCAN single point with band energies (8 atoms, 128 k-points, bands at 4 k-points): 9 s on 4 vCPUs (AMD EPYC).", "Our DFT code, r²SCAN DFPT Γ-point phonons, permittivity and Born charges with their ground state (8 atoms, 128 k-points, further k-points of its own for the field's response): 21 s on 16 vCPUs (AMD EPYC).", "pydefect, finite-size charge corrections, 15 runs: 2 to 3 s each on 4 vCPUs (AMD EPYC), summing to 39 s.", "Its runs, timed or not, include those on the perfect crystal, and any on an element, but not those behind its hull of competing phases."]}}